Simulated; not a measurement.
{"material": "amorphous In₂O₃", "defect": "Fe in place of In", "method": "These results are calculated by density functional theory, in the hybrid HSE06 unless a key names another functional. The film is modelled by 6 periodic cells, with no surface, which were chosen from 8 for a low energy and a wide gap. First the learned potential PET-MAD-S 1.6 quenched them from the melt at about 60 K/ps, with springs to keep hot anions from pairing. r²SCAN then aged each by keeping whichever of over 100 local disturbances lowered it, and r²SCAN+rVV10 relaxed it to zero stress. Plain r²SCAN then relaxed its atoms once more. Each site is a random In atom of a cell. The film only relaxes about the defect, and isn't melted or annealed with it, so an impurity that was there during growth may be bonded otherwise. Our plane-wave PAW DFT code relaxed each charge at fixed volume and spin, first in r²SCAN (500 eV) from distorted starts and from the neighbouring charges' structures, and then in HSE06 (450 eV) from the best of those, at the k-point (¼, ¼, ¼), with Γ too for the band edges. Spin–orbit coupling and zero-point motion are left out. Charged cells have Kumagai and Oba's correction, and vertical levels that of Gake et al., both in our own code, with the film's dielectric constants from perturbation theory in r²SCAN, at Γ in one to three of its cells.", "known_error": "In our tests, mostly on vacancies, H and main-group guests in oxides and nitrides, a site's thermodynamic level in HSE06 moved by 0.05 eV in VASP at the same structures (root mean square), by 0.2 in a cell four times as large, and by 0.2 with 60% more starts, which moved a mean of six sites by 0.1. Most hardly moved, and a few by 1 eV or more. Those starts moved HSE06's vertical levels by 0.4 eV, and formation energies in both HSE06 and r²SCAN by 0.2, apart from two sites in Si₃N₄. Where we compared them, HSE06's gaps of such cells lay from about 1.5 eV under measured ones (SiO₂ and AlN) to about 1 over (Nb₂O₅), so whether a level near an edge is in a real film's gap isn't settled.", "check_against_measurements": "In HSE06, eleven vertical levels in amorphous oxides were 0.9 eV from measured absorption, photoemission and detrapping energies (root mean square), which misses our bar of 0.6, though an absorption also has the attraction that these leave out. The error in a change was 1.2 eV, against 2.1 for predicting none. HSE06's thermodynamic levels in two silicate glasses failed against redox potentials in melts: under 80% of pairs were in order, and changes were worse than predicting none. A melt compensates each charge and these cells don't, and the errors follow the defect's charge, by about 1 eV for each unit.", "definitions": "A level is the Fermi level at which two relaxed charges are equal in energy, whatever barrier lies between them. A vertical level keeps the atoms of its first charge, and has no attraction between electron and hole. Each method's edges are its own highest filled and lowest empty levels of the same cell with nothing added. They can be tail states, and they and the film's own traps can lie on the miscoordinated atoms that a fast quench leaves. U is the level at which a charge gains an electron less that at which it loses one. It is given only at sites where every carrier is on or beside the defect, and the spin on the Fe changes in both steps with no bond between anions made or broken, so its mean needn't be the difference of the mean levels. A carrier counts as spread if under about half of it lies in a sphere of 15 atoms' volume. So small a cell can't hold a shallow, hydrogen-like state. A state with no unpaired electron is spin-restricted. Each method has its own state of each charge, which is the lowest that it found, except that one with a spread carrier has to be 0.7 eV lower to count, and one with a carrier trapped elsewhere 0.5 eV. Charges that weren't tried can be lower, as the film itself can trap further carriers. A bond is any contact within 0.45 Å of the covalent radii's sum that no third atom bridges at over 80°. Formation energies have the Fermi level at the method's own valence edge, and exchange atoms with bcc Fe and tetragonal In. They leave out what the glass itself gained, where undoing the defect shows a gain. If the Fe held all the change, its formal valence would be the charge plus 3. An atom's spin or share is that in its Voronoi cell.", "charges_tried": ["+1", "0", "−1", "−2"], "site": "1 of 6", "place_angstrom": [3.38, 11.33, 2.55], "bonds_of_the_In_that_was_there_in_r2scan": "O at 2.08, O at 2.16, O at 2.19, O at 2.20, O at 2.23, O at 2.27 Å", "the_host_cells_atoms_by_number_of_bonds_in_r2scan": {"In": {"5": 13, "6": 28, "7": 1}, "O": {"3": 12, "4": 51}}, "structure_before_relaxing_made_from_the_r2scan_host": {"lattice_angstrom": [[11.032, 0.12, -0.12], [0.121, 11.403, -0.137], [-0.122, -0.139, 10.785]], "positions_angstrom": {"In1": [1.84, 6.7, 9.29], "In2": [9.65, 4.87, 6.31], "In3": [7.88, 2.33, 7.94], "In4": [6.54, 10.0, 7.52], "In5": [6.27, 4.1, 5.9], "In6": [9.14, 10.82, 5.7], "In7": [10.49, 5.0, 2.98], "In8": [1.48, 9.78, 8.03], "In9": [4.71, 3.44, 9.56], "In10": [9.07, 2.32, 4.21], "In11": [7.63, 8.54, 10.56], "In12": [1.3, 7.07, 5.53], "In13": [3.9, 9.38, 10.35], "In14": [7.4, 5.58, 8.67], "In15": [5.98, 8.79, 2.44], "In16": [9.4, 11.39, 9.0], "In17": [10.43, 6.89, 0.0], "In18": [6.09, 0.4, -0.04], "In19": [8.51, 10.86, 2.52], "In20": [4.2, 5.75, 4.13], "In21": [5.63, 0.68, 4.68], "In22": [8.11, 2.72, 0.98], "In23": [0.84, 10.87, 4.02], "In24": [10.73, 3.53, 9.24], "In25": [0.56, 1.65, 6.93], "In26": [2.47, 4.25, 6.71], "In27": [9.64, 7.98, 3.02], "In28": [0.61, 9.61, 0.47], "In29": [5.18, 3.11, 2.17], "In30": [4.46, 6.92, 7.6], "In31": [0.08, 1.75, 1.26], "In32": [7.37, 5.61, 2.56], "In33": [3.83, 9.44, 5.34], "In34": [2.07, 2.82, 3.87], "In35": [2.38, 7.63, 2.38], "In36": [2.73, 0.99, 10.05], "In37": [7.23, 7.51, 5.22], "In38": [3.84, 1.33, 7.13], "In39": [9.63, 8.28, 7.76], "In40": [2.28, 4.39, 0.65], "In41": [5.04, 6.34, 0.45], "O42": [11.32, 8.32, 9.04], "O43": [1.25, 2.34, 10.48], "O44": [8.19, 3.18, 5.94], "O45": [7.68, 1.35, 9.94], "O46": [2.03, 0.44, 7.96], "O47": [2.35, 4.81, 4.66], "O48": [10.49, 6.82, 6.45], "O49": [4.59, 5.3, 6.25], "O50": [3.22, 8.25, 8.75], "O51": [1.77, 9.74, 2.3], "O52": [2.76, 11.08, 4.61], "O53": [3.21, 3.07, 8.21], "O54": [5.43, 2.2, 6.05], "O55": [7.74, 0.29, 7.35], "O56": [4.25, 8.27, 1.21], "O57": [9.4, 1.28, 2.34], "O58": [3.17, 7.62, 4.33], "O59": [4.07, -0.02, 0.77], "O60": [2.27, 2.23, 5.83], "O61": [5.77, 9.8, 9.49], "O62": [5.76, 6.7, 9.25], "O63": [0.51, 6.91, 3.53], "O64": [2.31, 6.27, 7.27], "O65": [6.32, 3.76, 8.32], "O66": [4.71, 1.2, 9.24], "O67": [3.56, 5.47, -0.8], "O68": [9.75, 8.83, 0.98], "O69": [7.11, 10.25, 1.09], "O70": [8.75, 7.01, 9.4], "O71": [9.45, 6.16, 1.63], "O72": [8.15, 9.0, 6.35], "O73": [1.39, 7.55, 0.58], "O74": [6.29, 4.51, 0.84], "O75": [9.89, 3.36, 0.29], "O76": [3.86, 2.96, 0.55], "O77": [7.71, 0.51, 4.41], "O78": [5.44, 8.33, 6.4], "O79": [8.49, 3.82, 2.78], "O80": [10.48, 10.32, 7.35], "O81": [6.51, 1.6, 1.68], "O82": [0.45, 3.77, 7.38], "O83": [7.8, 9.0, 3.48], "O84": [1.85, 9.01, 6.16], "O85": [5.81, 4.33, 3.77], "O86": [10.61, 3.81, 4.65], "O87": [10.48, 0.92, 5.24], "O88": [7.49, 5.86, 6.55], "O89": [0.61, 5.17, 10.15], "O90": [10.02, 1.73, 8.23], "O91": [4.06, 1.83, 3.42], "O92": [5.01, 10.98, 6.34], "O93": [8.71, 6.36, 4.12], "O94": [8.34, 9.6, 8.96], "O95": [6.86, 7.3, 1.11], "O96": [2.03, 10.34, 10.03], "O97": [5.9, 6.99, 3.65], "O98": [10.11, 9.96, 3.85], "O99": [1.35, 1.07, 2.79], "O100": [1.04, 3.75, 2.24], "O101": [5.05, 10.3, 3.54], "O102": [3.52, 5.69, 2.01], "O103": [8.98, 4.29, 8.34], "O104": [10.66, 11.5, -0.05], "Fe105": [3.38, 11.33, 2.55]}}, "gap_in_hse06_ev": 2.2, "gap_in_r2scan_ev": 1.18, "levels": [{"charges": "+1/0", "above_valence_edge_in_hse06_ev": 0.96, "below_conduction_edge_in_hse06_ev": 1.24, "above_valence_edge_in_r2scan_ev": 0.84}, {"charges": "0/−1", "above_valence_edge_in_hse06_ev": 3.05, "below_conduction_edge_in_hse06_ev": -0.85, "notes_on_hse06": ["Here it lies above the conduction edge, so charge −1 is at best metastable."]}, {"charges": "−1/−2", "above_valence_edge_in_hse06_ev": null, "below_conduction_edge_in_hse06_ev": null, "notes_on_hse06": ["Here there is no value, as a carrier is spread over the cell at charge −2."]}], "vertical_levels": [{"from_charge": "+1", "to_charge": "0", "above_valence_edge_in_hse06_ev": 2.12, "below_conduction_edge_in_hse06_ev": 0.07}, {"from_charge": "0", "to_charge": "+1", "above_valence_edge_in_hse06_ev": 0.0, "below_conduction_edge_in_hse06_ev": 2.2, "notes_on_hse06": ["Here it lies within the valence band."]}, {"from_charge": "−1", "to_charge": "0", "above_valence_edge_in_hse06_ev": 2.07, "below_conduction_edge_in_hse06_ev": 0.13}], "u_by_charge_in_hse06_ev": {"0": 2.09}, "states_in_hse06": [{"charge": "+1", "unpaired_electrons": 4, "carriers": "on or beside the defect", "lowest_of_the_charges_tried_at_fermi_levels": "below 0.96 eV", "formation_energy_in_r2scan_ev": -0.1, "correction_included_in_hse06_ev": 0.05, "bonds_of_the_added_Fe": "O at 1.82, O at 1.83, O at 1.94, O at 1.95, O at 2.11, O at 2.31 Å", "atoms_with_most_spin": [{"atom": "Fe105", "spin": 3.64}, {"atom": "O59", "spin": 0.12, "from_the_added_atom_angstrom": 1.8, "bonds": "Fe at 1.83, In at 2.27, In at 2.35, In at 2.46 Å"}, {"atom": "O91", "spin": 0.11, "from_the_added_atom_angstrom": 2.1, "bonds": "Fe at 2.11, In at 2.12, In at 2.20, In at 2.21 Å"}], "other_minima": [{"uncorrected_energy_over_this_in_hse06_ev": 0.53, "unpaired_electrons": 2}], "unpaired_electrons_tried_in_either_method": [0, 2, 4], "starts": {"HSE06": 2, "r²SCAN": 12}, "largest_force_ev_per_angstrom": 0.035, "relaxed_positions_of_atoms_that_moved_over_0.15_angstrom": {"In12": [1.25, 7.22, 5.58], "In22": [8.01, 2.96, 0.76], "In23": [0.65, 11.05, 3.68], "In34": [2.26, 2.71, 3.8], "O47": [2.5, 4.64, 4.57], "O52": [2.7, 11.02, 4.27], "O57": [9.87, 0.98, 2.61], "O59": [3.97, -0.05, 1.06], "O61": [5.67, 9.94, 9.46], "O81": [6.64, 1.63, 1.61], "O91": [4.17, 1.68, 3.4], "O99": [1.7, 1.02, 2.54], "O101": [4.89, 10.34, 3.42]}}, {"charge": "0", "unpaired_electrons": 5, "carriers": "on or beside the defect", "lowest_of_the_charges_tried_at_fermi_levels": "above 0.96 eV", "formation_energy_in_r2scan_ev": 0.74, "bonds_of_the_added_Fe": "O at 1.96, O at 1.99, O at 2.05, O at 2.07, O at 2.13, O at 2.25 Å", "atoms_with_most_spin": [{"atom": "Fe105", "spin": 4.29}, {"atom": "O52", "spin": 0.14, "from_the_added_atom_angstrom": 2.0, "bonds": "Fe at 1.99, In at 2.02, In at 2.09 Å"}, {"atom": "O59", "spin": 0.13, "from_the_added_atom_angstrom": 2.0, "bonds": "Fe at 1.96, In at 2.19, In at 2.27, In at 2.29 Å"}, {"atom": "O91", "spin": 0.11, "from_the_added_atom_angstrom": 2.1, "bonds": "Fe at 2.05, In at 2.14, In at 2.21, In at 2.27 Å"}], "unpaired_electrons_tried_in_either_method": [1, 3, 5], "starts": {"HSE06": 1, "r²SCAN": 11}, "largest_force_ev_per_angstrom": 0.011, "relaxed_positions_of_atoms_that_moved_over_0.15_angstrom": {"In34": [2.18, 2.73, 3.82], "O47": [2.45, 4.68, 4.6], "O52": [2.78, 11.04, 4.45], "O91": [4.08, 1.71, 3.33], "O99": [1.47, 1.03, 2.7]}}, {"charge": "−1", "unpaired_electrons": 4, "carriers": "on or beside the defect", "correction_included_in_hse06_ev": 0.18, "bonds_of_the_added_Fe": "O at 2.01, O at 2.05, O at 2.18, O at 2.23, O at 2.25 Å", "atoms_with_most_spin": [{"atom": "Fe105", "spin": 3.69}], "other_minima": [{"uncorrected_energy_over_this_in_hse06_ev": 0.07, "unpaired_electrons": 4, "carriers": "some away from the defect"}], "unpaired_electrons_tried_in_either_method": [0, 2, 4], "starts": {"HSE06": 2, "r²SCAN": 13}, "largest_force_ev_per_angstrom": 0.005, "relaxed_positions_of_atoms_that_moved_over_0.15_angstrom": {"In34": [2.2, 2.71, 3.81], "O47": [2.45, 4.68, 4.6], "O51": [1.65, 9.65, 2.27]}}, {"charge": "−2", "unpaired_electrons": 5, "carriers": "some spread over the cell", "bonds_of_the_added_Fe": "O at 2.01, O at 2.05, O at 2.18, O at 2.23, O at 2.25 Å", "atoms_with_most_spin": [{"atom": "Fe105", "spin": 3.69}], "other_minima": [{"uncorrected_energy_over_this_in_hse06_ev": 0.01, "unpaired_electrons": 3}, {"uncorrected_energy_over_this_in_hse06_ev": 0.07, "unpaired_electrons": 5}, {"uncorrected_energy_over_this_in_hse06_ev": 0.16, "unpaired_electrons": 5}], "unpaired_electrons_tried_in_either_method": [1, 3, 5], "starts": {"HSE06": 5, "r²SCAN": 14}, "largest_force_ev_per_angstrom": 0.006, "relaxed_positions_of_atoms_that_moved_over_0.15_angstrom": {"In34": [2.2, 2.71, 3.81], "O47": [2.44, 4.68, 4.6]}}]}